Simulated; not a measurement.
{"formula": "Sr2CaMnO6", "space_group": "Pm", "property": "electric field gradients and quadrupole couplings", "method": {"name": "r²SCAN+U (U = 1.7 eV on Mn)", "program": "dft", "known_error": "In our tests on 74 crystals, none a known magnet or with a U, 83 quadrupole couplings lay typically 10% from the measured ones, but small ones can be far off, and in four salts with nearly degenerate d orbitals Fe's Mössbauer splittings were mostly 1.6 to 3 times too large."}, "notes": ["The gradients are for atoms at rest. Vzz is the tensor's principal value of largest size. A coupling is the size of eQVzz/h, for the isotope's tabulated quadrupole moment Q (Stone, IAEA, INDC(NDS)-0833, 2021). A site's number counts its element's sites in the structure's order.", "The gradients are those of the magnetic state, whose order, uneven filling of the orbitals or slight distortion can give a site a gradient or an asymmetry that the structure's symmetry forbids. Where it makes a site's atoms differ, the largest is given. An NQR line leaves out the hyperfine field of that order, which would split it.", "The remaining notes are on the crystal's structure and ground state.", "r²SCAN+U can choose the wrong magnetic order, or give one to a crystal that really has none.", "With a U, an order of the d orbitals can distort a crystal far more than it really does."], "caution": "Some of these results are doubtful; see the notes after them.", "values": {"sites": {"Sr1": {"Vzz_1e21_V_per_m2": -4.92, "asymmetry": 0.78, "isotope": "87Sr", "quadrupole_coupling_size_MHz": 36.3, "highest_NQR_line_MHz": 5.74}, "Sr2": {"Vzz_1e21_V_per_m2": 2.53, "asymmetry": 0.83, "isotope": "87Sr", "quadrupole_coupling_size_MHz": 18.6, "highest_NQR_line_MHz": 2.92}, "Ca1": {"Vzz_1e21_V_per_m2": 2.8, "asymmetry": 0.48, "isotope": "43Ca", "quadrupole_coupling_size_MHz": 2.77, "highest_NQR_line_MHz": 0.579}, "Ca2": {"Vzz_1e21_V_per_m2": -5.75, "asymmetry": 0.3, "isotope": "43Ca", "quadrupole_coupling_size_MHz": 5.67, "highest_NQR_line_MHz": 1.2}, "Mn1": {"Vzz_1e21_V_per_m2": 3.78, "asymmetry": 0.43, "Vzz_axis": "along b (towards a neighbouring O)", "isotope": "55Mn", "quadrupole_coupling_size_MHz": 30.1, "highest_NQR_line_MHz": 8.75}, "Mn2": {"Vzz_1e21_V_per_m2": -8.0, "asymmetry": 0.72, "Vzz_axis": "along b (towards a neighbouring O)", "isotope": "55Mn", "quadrupole_coupling_size_MHz": 63.8, "highest_NQR_line_MHz": 17.7}, "O1": {"Vzz_1e21_V_per_m2": 2.22, "asymmetry": 0.12, "isotope": "17O", "quadrupole_coupling_size_MHz": 1.38, "highest_NQR_line_MHz": 0.411}, "O2": {"Vzz_1e21_V_per_m2": 2.65, "asymmetry": 0.02, "isotope": "17O", "quadrupole_coupling_size_MHz": 1.64, "highest_NQR_line_MHz": 0.493}, "O3": {"Vzz_1e21_V_per_m2": 2.14, "asymmetry": 0.63, "isotope": "17O", "quadrupole_coupling_size_MHz": 1.33, "highest_NQR_line_MHz": 0.373}, "O4": {"Vzz_1e21_V_per_m2": 4.73, "asymmetry": 0.82, "isotope": "17O", "quadrupole_coupling_size_MHz": 2.93, "highest_NQR_line_MHz": 0.798}, "O5": {"Vzz_1e21_V_per_m2": 28.2, "asymmetry": 0.42, "isotope": "17O", "quadrupole_coupling_size_MHz": 17.5, "highest_NQR_line_MHz": 5.08}, "O6": {"Vzz_1e21_V_per_m2": -7.48, "asymmetry": 0.54, "isotope": "17O", "quadrupole_coupling_size_MHz": 4.63, "highest_NQR_line_MHz": 1.32}, "O7": {"Vzz_1e21_V_per_m2": 28.1, "asymmetry": 0.4, "isotope": "17O", "quadrupole_coupling_size_MHz": 17.4, "highest_NQR_line_MHz": 5.08}, "O8": {"Vzz_1e21_V_per_m2": 7.83, "asymmetry": 0.78, "isotope": "17O", "quadrupole_coupling_size_MHz": 4.85, "highest_NQR_line_MHz": 1.33}, "O9": {"Vzz_1e21_V_per_m2": 3.77, "asymmetry": 0.6, "isotope": "17O", "quadrupole_coupling_size_MHz": 2.33, "highest_NQR_line_MHz": 0.66}, "O10": {"Vzz_1e21_V_per_m2": 3.19, "asymmetry": 0.75, "isotope": "17O", "quadrupole_coupling_size_MHz": 1.97, "highest_NQR_line_MHz": 0.544}}}, "structure": {"cell": {"a": 5.671, "b": 8.235, "c": 5.735, "beta": 90.76}, "sites": [["Sr", "2c", 0, 0.2157, 0], ["Sr", "2c", 0.4965, 0.2197, 0.5072], ["Ca", "1a", 0.5013, 0, 0.0009], ["Ca", "1b", 0.0098, 0.5, 0.5353], ["Mn", "1a", 0.0026, 0, 0.5004], ["Mn", "1b", 0.5497, 0.5, 0.9882], ["O", "1a", 0.2262, 0, 0.7383], ["O", "1a", 0.2421, 0, 0.2784], ["O", "1a", 0.7673, 0, 0.7266], ["O", "1a", 0.7773, 0, 0.2638], ["O", "1b", 0.3519, 0.5, 0.2748], ["O", "1b", 0.3543, 0.5, 0.7439], ["O", "1b", 0.6034, 0.5, 0.3295], ["O", "1b", 0.8533, 0.5, 0.9017], ["O", "2c", 0.5343, 0.2742, 0.9977], ["O", "2c", 0.9917, 0.2327, 0.4896]], "relaxed_in": "r²SCAN+U (U = 1.7 eV on Mn)", "starting_structure": "a calculated one from the Open Quantum Materials Database"}, "ground_state": {"method": "r²SCAN+U", "program": "dft", "energy_above_hull_meV_per_atom": 134, "magnetic_order": "ferrimagnetic"}, "notes_on_the_results": {"notes": ["By Löwdin's projections, Mn1's d orbitals hold 4.98 electrons, and dxy + dx²−y² − (dxz + dyz)/2 − dz² is +0.03, with z along the axis of Vzz; Mn2's d orbitals hold 5.01 electrons, and dxy + dx²−y² − (dxz + dyz)/2 − dz² is −0.10, with z along the axis of Vzz. These counts move charge from anions to cations, so they compare only between sites with like neighbours, and to about 0.03 electron. A positive imbalance makes Vzz more positive, but uneven p orbitals, which aren't counted, often outweigh it.", "At Sr1, Sr2, Ca1, Ca2, O1, O2, O3, O4, O5, O6, O7, O8, O9 and O10, a coarser mesh of k-points may change the gradient by up to a quarter, or by 0.04 × 10²¹ V/m² where it is small.", "Where the asymmetry is near 1, Vzz's sign and axis say little.", "The remaining notes are on the crystal's structure and ground state.", "The crystal's relaxation began in space group Pmm2 with 20 atoms in the primitive cell, and didn't keep that symmetry.", "Against the structure on which the magnetic orders were first compared, the lowest one's relaxation strains the crystal by up to 1.2% and shifts atoms by up to 0.71 Å.", "The electrons with a U may settle in several states, and this is the lowest that a search found in this cell.", "The ground state's Fermi level lies about 0.4 eV below a gap of about 1.8 eV, with 2 holes between them for every 20 atoms.", "The crystal comes out as a metal with its U, which suits insulators: a U favours moments, and an order of charges or orbitals that would open a gap can be missed."]}, "run_times": {"this_property": ["r²SCAN+U single point with electric field gradients, 2 runs (40 atoms, spin-polarised): 4.0 min (96 k-points) and 5.0 min (200 k-points) on 16 vCPUs (AMD EPYC).", "r²SCAN+U single point (40 atoms, 180 k-points, spin-polarised): 6.9 min on 16 vCPUs (AMD EPYC).", "Together these used 4.2 vCPU-hours."]}}